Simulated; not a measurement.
{"material": "amorphous Ta₁₆Zr₁₅La₅Te₆₄ oxide", "nominal_atomic_percent": {"La": 1.64, "O": 67.27, "Ta": 5.24, "Te": 20.95, "Zr": 4.91}, "how_its_cells_were_made": "The learned potential PET-MAD-S 1.6 cooled 6 melts of about 100 atoms (starting temperature 2800 to 3300 K) at 62 to 73 K/ps, with its pressure corrected to DFT's, to 45% of their starting temperature, and then to 300 K in a few ps. VASP, in r²SCAN+rVV10 without spin, then relaxed each glass's atoms and volume at 0 K. Springs kept the hot anions from pairing. So fast a quench leaves more disorder than a real glass has, and the composition may really crystallise or unmix.", "cells": 6, "density": {"method": "The volume that VASP's r²SCAN+rVV10 gave after the learned potential's quench.", "known_error": "It was 4% from the measured density (root mean square) in 45 oxide glasses and dense films.", "g_per_cm3": 5.85}, "thermal_conductivity": {"method": "Calculated by the harmonic theory of Allen and Feldman, in r²SCAN+rVV10 without spin, by our plane-wave PAW DFT code. That relaxed each cell's atoms again at its volume, to 0.003 eV/Å, and found its force constants by perturbation theory, at 500 eV and Γ. They were interpolated to 4×4×4 wavevectors, with the long-ranged forces of the Born charges. A mode's diffusivity sums its couplings to the others by the heat flux, and we gave that sum's delta function a Gaussian's standard deviation of 0.91 to 1 meV, which is four spacings of the lower half of the modes. The modes have Bose–Einstein statistics, and the structure is frozen at every temperature. Anharmonicity, the long free paths of sound waves, any electrons' heat and a film's interfaces are left out.", "known_error": "It usually reads low, and it failed its check on films. For about 55 bulk oxide glasses at room temperature, it gave a median 0.8 of the measured value, and 0.65 to 1.1 for eight in ten. About a quarter of those were measured as diffusivities, which we multiplied by our own heat capacities. For 19 oxide and nitride films the median was 0.8 too, but that range was 0.5 to 1.6, and it predicted the changes between one laboratory's films no better than assuming none. In–Zn and In–Ga–Zn oxides read 0.45 to 0.75, and no oxide of Hf or Zr could be checked. Other temperatures are nearly unchecked, and the cold values can be much lower still, as Si₃N₄'s was at 100 K.", "numerical_tests": "In tests on three to fourteen oxide cells each, other k-points, a higher cutoff or HSE06 moved the value at 300 K by under 2%. Twice the atoms moved Al₂O₃'s by 2%, and SiO₂'s by −1 ± 8%. VASP's force constants, with our own sum, agreed within 3% in two cells.", "at_300_k_w_per_m_k": 0.548, "its_standard_error_over_the_cells": 0.01, "by_cell_at_300_k_w_per_m_k": {"1": 0.56, "2": 0.547, "3": 0.59, "4": 0.549, "5": 0.507, "6": 0.537}, "thermal_diffusivity_at_300_k_mm2_per_s": 0.261, "by_temperature_w_per_m_k": {"100 K": 0.307, "150 K": 0.4, "200 K": 0.466, "250 K": 0.514, "300 K": 0.548, "400 K": 0.593, "500 K": 0.618, "600 K": 0.633}}, "minimum_thermal_conductivity": {"method": "Cahill and Pohl's formula, for comparison, with the speeds of sound from Voigt's averages of VASP's r²SCAN+rVV10 elastic constants. For those a learned potential proposed how the ions follow a strain.", "known_error": "For about 75 oxides and nitrides, the value at 300 K was a median 1.0 times the measured one, and 0.7 to 1.6 for eight in ten. Such cells' Young's moduli average about a fifth under the measured ones, so the speeds are probably a tenth low.", "longitudinal_and_transverse_speeds_km_per_s": [3.43, 1.97], "at_300_k_w_per_m_k": 0.64, "at_high_temperature_w_per_m_k": 0.67}, "thermodynamics": {"method": "Our harmonic sums over the same r²SCAN+rVV10 modes of our DFT code, at constant volume.", "known_error": "They weren't checked against measurements. They leave out anharmonicity, expansion, the glass transition and the configurational entropy.", "heat_capacity_j_per_g_k": {"100 K": 0.171, "150 K": 0.241, "200 K": 0.292, "250 K": 0.331, "300 K": 0.359, "400 K": 0.396, "500 K": 0.417, "600 K": 0.43}, "vibrational_entropy_at_300_k_j_per_k_and_mole_of_atoms": 23.0, "zero_point_energy_mev_per_atom": 63.9}, "vibrations": {"method": "Our sums over the same harmonic r²SCAN+rVV10 modes and Allen–Feldman diffusivities of our DFT code, with the cells pooled. A participation ratio is 1 where all atoms share a mode's energy equally.", "known_error": "They weren't checked against measurements. In four cells of various glasses, VASP's wavenumbers agreed within about 5 cm⁻¹ (root mean square). So small a cell describes the lowest band poorly, and overstates a localised mode's participation ratio.", "columns": ["per cent of the modes", "their mean diffusivity in mm²/s", "per cent of the conductivity at 300 K", "their mean participation ratio at Γ", "per cent of the infrared intensity at Γ, by the Born charges of every cell"], "by_wavenumber_per_cm": {"0 to 50": [4.2, 0.523, 10.9, 0.24, 0.3], "50 to 100": [10.1, 0.339, 16.8, 0.29, 1.4], "100 to 150": [10.3, 0.288, 14.2, 0.35, 2.6], "150 to 200": [9.9, 0.255, 11.7, 0.4, 3.8], "200 to 250": [9.1, 0.232, 9.5, 0.38, 7.2], "250 to 300": [7.9, 0.243, 8.3, 0.35, 8.6], "300 to 350": [7.1, 0.219, 6.3, 0.33, 9.0], "350 to 400": [6.2, 0.205, 4.8, 0.27, 6.9], "400 to 450": [5.9, 0.193, 4.1, 0.22, 7.0], "450 to 500": [4.4, 0.162, 2.4, 0.15, 5.6], "500 to 550": [2.4, 0.139, 1.0, 0.11, 4.7], "550 to 600": [3.4, 0.177, 1.7, 0.15, 9.9], "600 to 650": [4.7, 0.226, 2.6, 0.18, 14.0], "650 to 700": [3.9, 0.253, 2.2, 0.21, 8.0], "700 to 750": [3.2, 0.271, 1.7, 0.19, 4.3], "750 to 800": [3.6, 0.206, 1.3, 0.15, 3.3], "800 to 850": [2.0, 0.16, 0.5, 0.11, 2.0], "850 to 900": [1.1, 0.056, 0.1, 0.06, 0.9], "900 to 950": [0.6, 0.026, 0.0, 0.04, 0.5]}}, "dielectric_response": {"method": "Perturbation theory in r²SCAN+rVV10 by our DFT code, on a shifted 2×2×2 mesh, with the ions' part from the harmonic modes at Γ. One soft mode can dominate that part in a cell, so these are medians over every cell.", "known_error": "These weren't themselves checked against measurements. In 356 oxide cells both constants were a median 2% above those of a method in VASP, whose static constant erred by about 25% against measured oxides. That one was 1.6 to 1.8 times too high for five of nine films with much La or Zr, and only 0.4 to 0.6 of the four highest measured constants, those of Nb₂O₅, SrTa₂O₆, LaLuO₃ and a bismuth borate.", "electronic_dielectric_constant": 4.38, "static_dielectric_constant": 20.3, "mean_born_charges_e": {"La": 4.48, "O": -2.3, "Ta": 6.23, "Te": 4.11, "Zr": 5.43}}, "run_times": ["r²SCAN+rVV10 relaxation, perturbation theory with a field and Allen–Feldman sums in our DFT code, 6 runs (98 to 104 atoms): 733 to 830 s each on 16 vCPUs (AMD EPYC)."]}